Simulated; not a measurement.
{"formula": "HfNbCN", "space_group": "R3m", "property": "electric field gradients and quadrupole couplings", "method": {"name": "r²SCAN", "program": "dft", "known_error": "In our tests on 74 crystals, 83 quadrupole couplings of various elements lay typically 10% from the measured ones, and within 25% four times in five, though small ones can be far off."}, "notes": ["The gradients are for atoms at rest. Vzz is the tensor's principal value of largest size. A coupling is the size of eQVzz/h, for the isotope's tabulated quadrupole moment Q (Stone, IAEA, INDC(NDS)-0833, 2021).", "Spin–orbit coupling is left out, which can move the gradients at and beside Hf. In our tests it moved some heavy elements' by next to nothing, and Bi's in Bi₂Se₃ by over half."], "caution": "Some of these results are doubtful; see the notes after them.", "values": {"sites": {"Hf": {"Vzz_1e21_V_per_m2": 3.76, "asymmetry": 0.0, "isotope": "177Hf", "quadrupole_coupling_size_MHz": 306, "highest_NQR_line_MHz": 65.6}, "Nb": {"Vzz_1e21_V_per_m2": -1.53, "asymmetry": 0.0, "Vzz_axis": "along c", "isotope": "93Nb", "quadrupole_coupling_size_MHz": 11.8, "highest_NQR_line_MHz": 1.97}, "C": {"Vzz_1e21_V_per_m2": 0.08, "asymmetry": 0.0}, "N": {"Vzz_1e21_V_per_m2": -0.39, "asymmetry": 0.0, "isotope": "14N", "quadrupole_coupling_size_MHz": 0.191, "highest_NQR_line_MHz": 0.143}}}, "structure": {"cell": {"a": 3.186, "c": 15.716}, "sites": [["Hf", "3a", 0, 0, 0], ["Nb", "3a", 0, 0, 0.4947], ["C", "3a", 0, 0, 0.7489], ["N", "3a", 0, 0, 0.2478]], "relaxed_in": "r²SCAN", "starting_structure": "a calculated one from the Materials Project"}, "ground_state": {"method": "r²SCAN", "program": "dft", "energy_above_hull_meV_per_atom": 51, "magnetic_order": "none"}, "notes_on_the_results": {"notes": ["By Löwdin's projections, Nb's d orbitals hold 3.87 electrons, and dxy + dx²−y² − (dxz + dyz)/2 − dz² is −0.06, with z along the axis of Vzz. These counts move charge from anions to cations, so they compare only between sites with like neighbours, and to about 0.03 electron. A positive imbalance makes Vzz more positive, but uneven p orbitals, which aren't counted, often outweigh it.", "At Hf, C and N, a coarser mesh of k-points may change the gradient by up to a quarter, or by 0.04 × 10²¹ V/m² where it is small."]}, "run_times": {"this_property": ["r²SCAN single point with electric field gradients (4 atoms, 23,328 k-points): 24 s on 16 vCPUs (AMD EPYC).", "r²SCAN single point with electric field gradients (4 atoms, 8,788 k-points): 30 s on 4 vCPUs (Intel Xeon).", "r²SCAN single point (4 atoms, 5,324 k-points): 27 s on 4 vCPUs (Intel Xeon).", "Together these used 10 vCPU-minutes."]}}